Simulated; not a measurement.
{"formula": "HfOsAs", "space_group": "P-62m", "property": "plasma frequency and Fermi velocity", "method": {"name": "r²SCAN", "program": "The DFT code and BoltzTraP2 26.3.1", "known_error": "In our tests on 28 metals, its plasma frequencies missed the measured ones by 13% in the median and were mostly too high, most of all in the magnets Fe and FeSn, at 1.7 and 2.6 times the measured."}, "notes": ["BoltzTraP2 interpolated the bands from 126 irreducible k-points. The sums over the Fermi surface are at 300 K, without spin–orbit coupling. The plasma frequency is Drude's, unscreened. All electrons are taken to have one mean free path λ, which isn't calculated. Correlations that make electrons heavier are left out."], "values": {"plasma_frequency_eV": 3.1, "rms_fermi_velocity_1e5_m_per_s": 2.96, "resistivity_times_mean_free_path_1e-16_ohm_m2": 17.0, "lowest_plasma_frequency_eV": 2.02, "highest_plasma_frequency_eV": 4.55, "resistivity_times_mean_free_path_along_best_axis_1e-16_ohm_m2": 8.1, "resistivity_times_mean_free_path_along_worst_axis_1e-16_ohm_m2": 37.7}, "structure": {"cell": {"a": 6.534, "c": 3.956}, "sites": [["Hf", "3f", 0.4207, 0, 0], ["Os", "3g", 0.7534, 0, 0.5], ["As", "1a", 0, 0, 0], ["As", "2d", "1/3", "2/3", 0.5]], "relaxed_in": "r²SCAN", "starting_structure": "a calculated one from the Materials Project"}, "ground_state": {"method": "r²SCAN", "program": "dft", "energy_above_hull_meV_per_atom": 147, "magnetic_order": "none"}, "notes_on_the_results": {"notes": ["The plasma frequency is 2.02 eV in the ab plane and 4.55 along c, with a root mean square of 3.10. On their own k-mesh, these sums have 0.68 states per eV and atom at the Fermi level.", "The resistivity times λ is 37.7 × 10⁻¹⁶ Ω m² in the ab plane and 8.10 along c, with a harmonic mean of 17.0."]}, "run_times": {"this_property": ["r²SCAN single point with band energies, 2 runs (9 atoms, 360 k-points): 22 s (bands at 56 k-points) and 30 s (bands at 126 k-points) on 4 vCPUs (AMD EPYC).", "r²SCAN single point with band energies (9 atoms, 360 k-points, bands at 320 k-points): 24 s on 16 vCPUs (AMD EPYC).", "BoltzTraP2, band interpolation and Boltzmann transport, 2 runs (9 atoms, 5 bands): 4 s (56 irreducible k-points) and 4 s (126 irreducible k-points) on 4 vCPUs (AMD EPYC).", "Together these used 10 vCPU-minutes."]}}